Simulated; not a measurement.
{"formula": "Cd0.9Mg0.1CN2", "space_group": "R-3m", "property": "random alloy", "of": {"alloy": "Cd1-xMgxCN2", "x": 0.1}, "method": {"name": "r²SCAN on a special quasirandom cell of 120 atoms, at 0 K and without the entropy of mixing; the gap is HSE06's without spin–orbit coupling, self-consistent on one k-point, plus what a dense mesh adds in the end members, and with degenerate band edges averaged", "program": "The DFT code, and icet 4.0 for the arrangement", "known_error": "In our tests on 150 semiconductors to which it gave 1 to 4 eV, HSE06 missed the measured gap by 0.3 eV on average, and was up to about 1 eV too narrow in ionic ones."}, "notes": ["A point with no name holds a band edge of an end member, and in the alloy may lie on a valley's slope.", "The gap with spin–orbit coupling is HSE06's, less the 0.02 eV that the coupling takes from the end members' gaps in r²SCAN, in proportion.", "In our tests two codes' mixing energies differed by up to 1.3 meV per atom, which here would be 0.06 eV in the interaction parameter.", "The cell holds only 3 Mg atoms, so it is a rough stand-in for a random alloy, above all for the bowing.", "The distances are means over each shared site's 6 nearest atoms.", "The formation energy is relative to hcp Cd, hcp Mg, graphite and N₂ molecules.", "Coordinates of k are in the reciprocal axes of the conventional cell."], "values": {"band_gap_eV": 3.71, "band_gap_with_spin_orbit_eV": 3.69, "gap_type": "indirect", "valence_top_at": "Γ", "conduction_bottom_at": "zone-boundary point k = (0.5, 0, 0.5)", "least_direct_gap_eV": 3.77, "gaps_to_the_conduction_edge_at_other_points_eV": {"near k = (0.46, 0, 0.84)": 3.86}, "bowing_at_this_x_eV": 1.46, "end_members_gaps_in_this_structure_eV": {"CdCN2": 3.63, "MgCN2": 5.08}, "mixing_energy_meV_per_atom": 2.4, "interaction_parameter_eV_per_shared_site": 0.108, "formation_energy_eV_per_atom": -0.092, "density_g_per_cm3": 4.6, "volume_Å3_per_atom": 12.97, "volume_above_vegards_law_percent": 0.0, "mean_nearest_neighbour_distances_Å": {"Cd–N": 2.37, "Mg–N": 2.23}}, "structure": {"cell": {"a": 3.519, "c": 14.51}, "sites": [[{"Cd": 0.9, "Mg": 0.1}, "3a", 0, 0, 0], ["C", "3b", 0, 0, 0.5], ["N", "6c", 0, 0, 0.4155]], "relaxed_in": "r²SCAN", "starting_structure": "one between the relaxed CdCN2 and MgCN2, both begun in the structure of CdCN2, which is a measured one from the Crystallography Open Database"}, "ground_state": {"method": "r²SCAN", "program": "dft", "energy_above_hull_meV_per_atom": 2}, "notes_on_the_results": {"notes": ["The bowing is of the gap from Γ to zone-boundary point k = (0.5, 0, 0.5), which is 3.64 eV in CdCN2 and 5.64 in MgCN2.", "The structure is the supercell's average, in CdCN2's symmetry, and the atoms lie up to 0.19 Å from its sites. A learned potential took the relaxation's first steps, and DFT finished it."]}, "run_times": {"this_property": ["r²SCAN single point, 2 runs (4 atoms): 4 s (864 k-points) and 5 s (196 k-points, spin-polarised) on 4 vCPUs.", "r²SCAN relaxation (4 atoms, 196 k-points, 5 steps): 5 s on 4 vCPUs (Intel Xeon 6975P-C).", "r²SCAN single point with band energies, 3 runs (4 atoms, 196 k-points): from 6 s (bands at 21 k-points) to 8 s (bands at 150 k-points) on 4 vCPUs (Intel Xeon), summing to 20 s.", "The learned potential PET-MAD, first guess at the structure, which DFT may not use (4 atoms): 13 s on 4 vCPUs (AMD EPYC).", "r²SCAN single point, 5 runs (4 atoms): from 6 s (196 k-points, spin-polarised) to 8 s (240 k-points) on 4 vCPUs (Intel Xeon), summing to 32 s.", "r²SCAN relaxation, 3 runs (4 atoms, 196 k-points): from 5 s (2 steps) to 8 s (6 steps) on 4 vCPUs (Intel Xeon), summing to 21 s.", "r²SCAN relaxation (120 atoms, 2×2×2 k-mesh, 4 steps): 35 s on 16 vCPUs (AMD EPYC).", "r²SCAN single point with band energies, 5 runs (4 atoms): from 4 s (196 k-points, bands at 39 k-points) to 7 s (196 k-points, bands at 150 k-points) on 4 vCPUs (Intel Xeon), summing to 24 s.", "r²SCAN single point with band energies (120 atoms, 1 k-point, bands at 10 k-points): 59 s on 16 vCPUs (Intel Xeon).", "The learned potential PET-MAD, relaxations of the shaken end members, with the choice of their supercell (120 atoms): 60 s on 4 vCPUs (AMD EPYC).", "HSE06 single point with band energies, 4 runs (4 atoms, bands at 5 k-points): from 4 s (196 k-points) to 11 s (30 k-points) on 16 vCPUs, summing to 26 s.", "icet and the learned potential PET-MAD, search for a special quasirandom structure, and its relaxation to start DFT from (120 atoms): 72 s on 4 vCPUs (AMD EPYC).", "r²SCAN+SOC single point with band energies, 2 runs (4 atoms, 30 k-points, bands at 5 k-points): 6 to 7 s each on 4 vCPUs (Intel Xeon).", "HSE06 single point with unfolded bands (120 atoms, 1 k-point, bands at 4 k-points): 30 min on 16 vCPUs (Intel Xeon).", "Together these used 9.0 vCPU-hours.", "Its runs, timed or not, include those on its pure end members."]}}